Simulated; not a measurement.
{"formula": "Y2MgSnN", "space_group": "P4/mmm", "property": "relaxed structure and formation energy", "method": {"name": "r²SCAN", "program": "dft", "known_error": "On compounds other than oxides and halides in our tests, it missed measured formation enthalpies by 0.06 eV per atom and volumes by 1.6% on average. Its competing phases and elements may have used any of our builds. Put on one zero, their energies agreed within 0.13 meV per atom in nine of ten, but about one magnetic run in fifty ended in another state."}, "notes": ["A learned potential took the relaxation's first steps, and DFT finished it. No distortion of lower symmetry was looked for, except any that an order of spins or orbitals brings, so the crystal may be unstable against one.", "The values with spin–orbit coupling rest on a further run, with no atom moved. All the others leave it out.", "The hull is built from a list of measured and predicted phases of these elements, in the same method. Most of those were relaxed by a learned potential and then loosely by DFT, which in a few left the potential's cell as it was.", "In our tests the cohesive energies of 22 transition metals missed by 0.4 eV per atom on average, and a compound carries its elements' errors in proportion.", "The states at the Fermi level are averaged over about 0.1 eV.", "Our list of phases has no other structure of this formula, so none was compared."], "structure": {"cell": {"a": 4.815, "c": 4.387}, "sites": [["Y", "2e", 0, 0.5, 0.5], ["Mg", "1a", 0, 0, 0], ["Sn", "1c", 0.5, 0.5, 0], ["N", "1b", 0, 0, 0.5]], "relaxed_in": "r²SCAN", "before_relaxation": {"source": "a calculated one from the Alexandria database", "space_group": "P4/mmm", "cell": {"a": 4.836, "c": 4.413}, "sites": [["Y", "2e", 0, 0.5, 0.5], ["Mg", "1a", 0, 0, 0], ["Sn", "1c", 0.5, 0.5, 0], ["N", "1b", 0, 0, 0.5]]}}, "values": {"formation_energy_eV_per_atom": -1.064, "energy_above_hull_meV_per_atom": 126, "cohesive_energy_eV_per_atom": 4.66, "band_gap_eV": 0.0, "states_at_fermi_level_per_eV_per_atom": 0.39, "unenhanced_sommerfeld_coefficient_mJ_per_K2_per_mol_of_atoms": 0.91, "density_g_per_cm3": 5.47, "volume_Å3_per_atom": 20.34, "magnetic_order": "none", "formation_energy_with_spin_orbit_eV_per_atom": -1.065, "band_gap_with_spin_orbit_eV": 0.0, "states_at_fermi_level_with_spin_orbit_per_eV_per_atom": 0.38, "dimensions_of_bonding": 3, "is_polar": false, "nearest_neighbours_Å": {"Mg–N": 2.19, "Y–N": 2.41, "Y–Sn": 3.26}, "neighbours": {"Y": "2 N at 2.41 Å (180° apart), 4 Mg at 3.26 Å, 4 Sn at 3.26 Å and 4 Y at 3.40 Å", "Mg": "2 N at 2.19 Å (180° apart), 8 Y at 3.26 Å and 4 Sn at 3.40 Å", "Sn": "8 Y at 3.26 Å and 4 Mg at 3.40 Å [cuboctahedron]", "N": "2 Mg at 2.19 Å and 4 Y at 2.41 Å [NMg₂Y₄ octahedron]"}, "lowest_mixture_of_other_formulas": [{"formula": "YMgSn", "space_group": "I4/mmm", "share_of_atoms": 0.6, "formation_energy_eV_per_atom": -0.678, "structure_is_by_analogy": true}, {"formula": "YN", "space_group": "Fm-3m", "share_of_atoms": 0.4, "formation_energy_eV_per_atom": -1.959, "structure_is_from": "the Materials Project"}], "energy_above_that_mixture_meV_per_atom": 126}, "notes_on_the_results": {"notes": ["The formation energy is relative to hcp Y (ferromagnetic in r²SCAN, unlike the real metal; the moments lower that metal by about 40 meV per Y atom), hcp Mg, grey Sn and N₂ molecules.", "No lower state came from starting with parallel spins. The first, coarse run had moments, which died in the relaxation."]}, "run_times": {"relaxation_and_ground_state": ["The learned potential PET-MAD, first guess at the structure, which DFT may not use (5 atoms): 17 s on 4 vCPUs (Intel Xeon).", "r²SCAN single point, 5 runs (5 atoms): from 5 s (5×5×5 k-mesh, spin-polarised) to 8 s (800 k-points) on 4 vCPUs (AMD EPYC), summing to 30 s.", "r²SCAN relaxation, 2 runs (5 atoms, 360 k-points, spin-polarised, 4 steps): 19 to 20 s each on 4 vCPUs (AMD EPYC).", "r²SCAN single point with band energies (5 atoms, 432 k-points, bands at 210 k-points): 13 s on 4 vCPUs (AMD EPYC).", "r²SCAN single point with density of states (5 atoms, 250 k-points, 2,000-point k-mesh for the density of states): 11 s on 4 vCPUs (AMD EPYC).", "r²SCAN+SOC single point with density of states (5 atoms, 250 k-points, 2,000-point k-mesh for the density of states): 13 s on 16 vCPUs (AMD EPYC).", "Together these used 11 vCPU-minutes."]}}